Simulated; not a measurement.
{"film": "amorphous In–Ga–Zn oxide (In:Ga:Zn = 1:3:2)", "defect": "one added H", "method": "Plane-wave PAW DFT in VASP 6.6.1, with the potentials In_d, Ga_d_GW, Zn, O and H, at 450 eV, in a periodic amorphous cell of about 72 metal atoms, made self-consistent at the one k-point (¼, ¼, ¼). Each run begins with a rough one in PBEsol, which in a charged cell gives a BRMIX warning, as it starts from neutral atoms. Every run is a single point at a structure that r²SCAN relaxed in our DFT code, in a cell that a learned potential had quenched. A defect's structure is a minimum from a search about one site. It needn't be the lowest there, nor its charge the stable one. The cell has one defect for about 100 O, and a uniform background cancels any charge. Its O are matched to the perfect film's by the least movement, which also names any vacant site, and a distance from the defect is from the nearest of that site and its H. r²SCAN and LAK are meta-GGAs, and HSE06 is a screened hybrid. A quadrupole coupling, as NMR sees it, is C_Q = eQV_zz/h, where V_zz is the largest principal value in size of the electric field gradient at the nucleus, with the atoms at rest and no spin. η is that tensor's asymmetry, from 0 to 1, and near 1 the sign of C_Q means little. Q is 2.85783 for ²H, −25.58 for ¹⁷O, 772 for ¹¹⁵In, 107 for ⁷¹Ga and 122 for ⁶⁷Zn, in mb (Pyykkö, Mol. Phys. 116, 1328, 2018), the last good to 8%. The cores are frozen, so their polarisation is left out. The atoms described are any H, any hydroxyl's O, the nearest metal to any H on metal and, where electrons are trapped, the nearby metal or pair of metals whose spheres gain most s electrons in r²SCAN. Beside an H, those must also match the metals that hold the electrons in our DFT code. If that leaves no O or no metal, the most changed one is added, which is that within 4 Å whose 1s level the defect moves most, up or down. In, Ga and Zn count as bonded to O within 2.65, 2.35 and 2.5 Å, and to H within 2.45, 2.2 and 2.25, and H to O within 1.3.", "film's_making": "The film is modelled by 8 cubic, periodic and stoichiometric cells of 168 atoms, with no surface and no hydrogen of their own. A learned potential cooled each from a melt, at 10 K/ps from 1,900 to 700 K, at no pressure. r²SCAN relaxed the cells to zero pressure, though a cube keeps a shear stress of about 1 GPa, and aged them: it put a vacancy (neutral, and +2) or a proton at each O, or a hydride beside each metal atom, relaxed, undid that and relaxed again, and kept any form that was over 0.04 eV lower with no O–O or metal–metal bond. A wider search can still find lower ones. A sputtered or ALD film isn't made so, and its structure may differ.", "known_errors": "Against PySCF's r²SCAN with all electrons in 11 small molecules, the gradients at In, Ga and Zn were on average 10 to 12% too small with the usual potentials, and 2 to 4% with semicore ones, which free the next s and p shells. With either they were about 4% too small at O, and 3% too large at H. In four cells of amorphous InGaZnO₄, semicore potentials raised In's by 10%, Ga's by 9% and Zn's by 4%. No value here is corrected for that. In five defects' cells with the usual potentials, a cutoff of 600 eV or four k-points moved an element's in r²SCAN by under 1% on average. No larger cell was tried, and no second code has repeated a film.", "lab_check": "Against seven measured couplings of Zn, Ga and O in crystalline oxides and hydroxides, r²SCAN's median miss was 20%, which misses our bar of 15%, LAK's 20% and HSE06's 18%. r²SCAN's were 20 to 26% too small at three Ga, 43% at the one Zn, and up to 17% too large at three O. With semicore potentials, which we tried afterwards, its median miss was 18%. We found none at In or H, or in a film.", "series": "Quadrupole couplings: added H atoms in amorphous In–Ga–Zn oxide (In:Ga:Zn = 1:3:2)", "cell": {"name": "cell 6, site 100", "atoms_with_no_defect": "In12 Ga36 Zn24 O96", "side_Å": 12.77, "film's_density_g/cm³": 5.48}, "charge": "−1", "hydrogen_is": "a hydroxyl", "atoms_within_4_Å_of_the_defect_or_described_below,_by_their_numbers_in_this_cell,_xyz_in_Å": "H 168: 0.00 0.00 0.00; O 103: -0.94 0.22 -0.13; O 135: 1.68 0.93 0.41; O 147: 1.07 -1.87 0.27; Zn 70: -0.97 1.46 -1.89; Zn 62: -2.13 -1.06 -1.20; Ga 22: 2.43 -0.69 0.87; In 7: -2.17 0.30 1.81; Ga 37: 1.89 1.74 -1.25; O 89: 0.79 1.09 -2.58; Ga 15: -0.10 -2.61 1.46; O 107: -1.78 -1.81 1.78; O 157: -0.76 -2.24 -2.01; Ga 41: 1.00 -2.53 -1.52; Zn 65: 1.30 2.29 1.87; O 100: -0.48 3.02 1.62; O 131: -2.54 0.46 -2.34; O 97: 2.42 -0.72 2.67; O 165: -0.88 -0.15 3.61; O 86: -1.58 3.19 -1.20; O 128: 2.43 -1.79 -2.32; In 3: -3.20 2.20 -0.13; Ga 38: 1.02 -0.18 3.82; O 80: 1.55 3.55 -0.98", "about_this_form": ["Its H is bonded as at charge +1, and metals nearby trap the two further electrons. Except in Ga-rich films with no In, such forms nearly always lie over their site's form at +1 in HSE06, even with the Fermi level at the conduction edge."], "nuclei": [{"nucleus": "²H of atom 168", "is": "a hydroxyl's H", "neighbours_(and_how_many_O_each_metal_has)": "nearest O at 0.970 and 1.96 Å; its O has Zn at 2.05 Å (4 O), Zn at 2.15 Å (4 O), In at 2.30 Å (5 O)", "C_Q_MHz": {"r²SCAN": 0.279, "LAK": 0.279, "HSE06": 0.281}, "η": {"r²SCAN": 0.06, "LAK": 0.06, "HSE06": 0.06}}, {"nucleus": "¹⁷O of atom 103", "is": "a hydroxyl's O", "neighbours_(and_how_many_O_each_metal_has)": "Zn at 2.05 Å (4 O), Zn at 2.15 Å (4 O), In at 2.30 Å (5 O); H at 0.970 Å", "from_the_defect_Å": 0.97, "in_the_perfect_film": "Zn at 2.00 Å (4 O), In at 2.02 Å (5 O), In at 2.04 Å (5 O)", "moved_from_there_Å": 1.61, "in_the_perfect_film_in_r²SCAN": {"C_Q_MHz": 5.71, "η": 0.4}, "C_Q_MHz": {"r²SCAN": -5.18, "LAK": -5.45, "HSE06": -5.27}, "η": {"r²SCAN": 0.46, "LAK": 0.39, "HSE06": 0.47}}, {"nucleus": "¹¹⁵In of atom 3", "is": "a metal with a share of the trapped electrons", "neighbours": "O at 2.13, 2.17 and 2.17 Å; nearest metal In at 2.90 Å", "from_the_defect_Å": 3.88, "in_the_perfect_film": "O at 2.02, 2.06, 2.08, 2.14 and 2.59 Å; nearest metal Zn at 3.06 Å", "moved_from_there_Å": 0.34, "s_electrons_gained_in_r²SCAN": 0.14, "in_the_perfect_film_in_r²SCAN": {"C_Q_MHz": -237, "η": 0.42}, "C_Q_MHz": {"r²SCAN": -290, "LAK": -305, "HSE06": -309}, "η": {"r²SCAN": 0.41, "LAK": 0.39, "HSE06": 0.4}}, {"nucleus": "¹¹⁵In of atom 7", "is": "a metal with a share of the trapped electrons", "neighbours": "O at 2.15, 2.26, 2.30, 2.37 and 2.62 Å; nearest metal In at 2.90 Å", "from_the_defect_Å": 2.84, "in_the_perfect_film": "O at 2.04, 2.12, 2.13, 2.15 and 2.17 Å; nearest metal Ga at 2.90 Å", "moved_from_there_Å": 0.58, "s_electrons_gained_in_r²SCAN": 0.09, "in_the_perfect_film_in_r²SCAN": {"C_Q_MHz": 284, "η": 0.44}, "C_Q_MHz": {"r²SCAN": -308, "LAK": -320, "HSE06": -327}, "η": {"r²SCAN": 0.71, "LAK": 0.65, "HSE06": 0.7}}], "other_atoms_within_4_Å": {"columns": "the atom (and its neighbours), its distance from the defect in Å, C_Q in MHz in the perfect film in r²SCAN, the same here in r²SCAN, LAK and HSE06, and η here in r²SCAN", "rows": ["O 135 (Ga2Zn) 1.96 5.54 5.20 4.90 5.33 0.46", "O 147 (Ga3) 2.17 5.90 5.87 5.52 6.05 0.23", "Zn 70 (4 O) 2.58 35.6 29.3 29.9 29.8 0.24", "Zn 62 (4 O) 2.66 27.8 19.7 20.1 20.0 0.76", "Ga 22 (4 O) 2.67 11.3 13.4 13.5 14.1 0.50", "Ga 37 (4 O) 2.86 11.1 9.8 9.8 10.2 0.21", "O 89 (Ga2Zn) 2.91 5.81 5.79 5.41 6.00 0.69", "Ga 15 (4 O) 2.99 15.2 13.7 13.8 14.3 0.33", "O 107 (InGaZn2) 3.10 1.85 -2.21 -2.13 -2.33 0.91", "O 157 (Ga2Zn) 3.10 5.66 5.40 5.05 5.60 0.91", "Ga 41 (4 O) 3.12 -16.9 -17.7 -17.8 -18.6 0.88", "Zn 65 (4 O) 3.23 13.2 13.4 13.6 13.7 0.81", "O 100 (InZn2) 3.46 4.73 5.02 4.68 5.20 0.22", "O 131 (InZn2, was In2Zn2) 3.48 4.06 1.92 1.82 2.06 0.91", "O 97 (Ga2Zn) 3.67 6.20 6.36 6.03 6.50 0.49", "O 165 (InGaZn2) 3.72 4.58 4.25 4.10 4.38 0.74", "O 86 (In2Zn2) 3.76 0.99 -1.61 -1.50 -1.68 0.84", "O 128 (Ga2Zn) 3.81 5.47 5.28 4.98 5.41 0.97", "Ga 38 (4 O) 3.95 22.7 17.4 17.5 17.9 0.55", "O 80 (In2Ga2) 4.00 -2.98 -2.87 -2.74 -2.94 0.66"]}, "run_times": ["r²SCAN ground state, with core levels and field gradients, in VASP, 2 runs (168 to 169 atoms): 791 to 1,169 s each on 16 vCPUs (AMD EPYC).", "LAK ground state, with core levels and field gradients, in VASP (169 atoms): 854 s on 16 vCPUs (AMD EPYC).", "HSE06 ground state, with core levels and field gradients, in VASP (169 atoms): 2,695 s on 16 vCPUs (Intel Xeon)."]}